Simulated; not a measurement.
{"property": "core-level binding energies and their shifts (XPS)", "surface": "hydroxylated monoclinic HfO₂(-111), with 2.3 terminal OH and 2.3 bridging OH per nm²", "species": "ZrCl4 (zirconium tetrachloride), after a reaction on the surface. It is split into Cl3Zr (bonded to the surface's Hf and O) and Cl (bonded to the surface's Hf). Within the adsorbate 1 Zr–Cl bond opened. Within the slab 1 O–H bond opened and 1 O–H bond formed.", "structure_from": "r²SCAN+rVV10 in our DFT code relaxed it, after a search with a learned potential. That search was for the whole adsorbate and met this product on the way, so other products may lie lower, and the barrier to it wasn't calculated. In that functional it lies at -3.13 eV from the clean slab and the free adsorbate.", "series": ["Core levels of the products of the adsorption of compounds of Zr on hydroxylated monoclinic HfO₂(-111), with 2.3 terminal OH and 2.3 bridging OH per nm², changing the ligands", "Core levels of the products of the adsorption of the compounds MCl4 on hydroxylated monoclinic HfO₂(-111), with 2.3 terminal OH and 2.3 bridging OH per nm², changing the central atom M", "Core levels of the products of the adsorption of ZrCl4 on hydroxylated crystalline oxides, changing the oxide", "Core levels of the products of the adsorption of ZrCl4 on hydroxylated HfO₂, changing its form and face", "Core levels of the products of the adsorption of ZrCl4 on the metals, nitrides and oxides that meet in selective deposition, changing the surface", "Core levels of the products of the adsorption of ZrCl4 on monoclinic HfO₂(-111), changing how the surface is ended"], "slab": "The slab was cut from the bulk crystal, with 3 trilayers, of which the lowest is held. Water was split on it, at places that were sought with the learned potential PET-MAD and ranked in r²SCAN+rVV10. Its back has the same ending, which is held too. Here its cell has 12 H, 78 O, 36 Hf, Zr and 4 Cl in all, on 1.31 nm², which makes 0.76 of the added species per nm². A terminal OH can lean over to bridge two Hf at almost no change of energy, so an adsorbate can move it. On the like face of ZrO₂ every OH is bridging.", "definition": "A binding energy is the energy that takes one electron out of that atom's core shell, with the other electrons relaxed and the nuclei held, as in the main line of an X-ray photoelectron spectrum (XPS). It counts from the clean face's vacuum level, with the substrate's own lines held where they are on the clean face, as spectra are aligned in practice. A measured spectrum counts from the sample's Fermi level, and so lies several eV lower, so it's the distances between the lines here, the substrate's included, that compare with one. A shift is this line less the other, so that a positive one is a higher binding energy. Its initial-state part is the change in the depth of the shell's Kohn–Sham level without a hole, and its final-state part is the rest, which is negative where the hole is better screened. Satellites, multiplets and vibrations are left out.", "method": "Plane-wave PAW DFT in VASP 6.6.1, in r²SCAN, HSE06 and PBEsol, all on that one structure, with a cutoff of 450 eV, real-space projectors, Gaussian smearing of 0.05 eV, the Γ point, and the Coulomb kernel cut off across the vacuum. The PAW files are H, O, Hf_sv_GW, Zr_sv and Cl_GW. Each energy is the difference of two self-consistent total energies, with and without the hole (ΔSCF). The hole is spherical and has no spin, and the rest of the core is frozen. The runs have no spin. The electron leaves the slab. Our own classical correction turns the thin slab, with a hole in every cell, into a thick solid with one hole. It treats the hole as a charge in a layered dielectric (after Komsa and Pasquarello, Phys. Rev. Lett. 110, 095505, 2013), whose permittivity is the slab's own answer to a field in r²SCAN. With a hole the bands' fillings are held, with few or no empty bands, so VASP's warnings of too few bands and of their order are expected. The energy is minimised until a step gains under 3 meV, or for at most 16 steps (twice, if those still gain over 30), in PBEsol from the ground state's orbitals, and then in each other functional from the last one's. That aims at the state which grows out of the ground state, though where the hole pulls an empty level down, electrons can drift into it. Charges are Bader's, from critic2, and count the hole's own. They're only a rough guide to a shift, since a hole makes its atom's basin swell, and the border between two atoms of one element moves easily. So a species' gain of Bader electrons overstates what the hole draws from the slab, most of all where its atom is bonded to the surface. A bond here is a distance within about 0.4 Å of the sum of two covalent radii.", "scale": "The calculation gives only differences, so each functional is made to match one measured line of each element, which no shift depends on: Zr 3d5/2 at 178.8 eV from the Fermi level in zirconium (as given by the X-Ray Data Booklet), with HSE06 made to match r²SCAN on ZrCl4 gas instead; Cl 2p3/2 at 207.39 eV in HCl gas (as given by Beach, 1985); Hf 4f7/2 at 14.2 eV from the Fermi level in hafnium (as given by the X-Ray Data Booklet), with HSE06 made to match r²SCAN on HfCl4 gas instead; O 1s at 539.9 eV in H2O gas (as given by Ozaki et al., 2016). ", "known_errors": "Our lab check was on OH, water and small molecules on oxides, half of them on TiO₂. r²SCAN missed 14 measured shifts between two lines of one element in one sample by 0.30 eV on average, or 11% of their mean size (HSE06 by 0.31 eV and PBEsol by 0.29 eV), and by 1.1 at most, and had the right sign in 14 of the 14 of 0.2 eV or more. It missed 4 distances between lines of unlike elements by 0.34 eV on average, or 0.16% (HSE06 by 0.26 eV and PBEsol by 0.53 eV), and by 0.5 at most. That met our own marks. It had no case like this one, with such a species on this sort of substrate, so these values' errors may be larger. A transition metal's own line in a compound is less sure: r²SCAN missed 6 measured shifts of Ti, Cr, Fe and Co between gases by 0.45 eV on average, or 18% (HSE06 by 0.30 eV). The scale of Zr and Hf is set in a metallic crystal, and carries over to other materials less well. On such scales r²SCAN's binding energies of gases were off from measurements by -0.1 to +0.1 eV for Sn, -1.2 to -0.3 eV for Ti, -1.1 to -0.3 eV for Cr, +0.3 to +0.4 eV for Fe and +0.2 to +0.9 eV for Co (at most 0.3%), and no other element was tested. A distance between such a line and another element's has that error too, and shifts between like compounds should be surer. On the molecules by which we chose the PAW files, r²SCAN's shifts differed on average from those of all-electron PySCF, whose whole core relaxes, by 0.05 eV for Zr (2%; 4 molecules; 0.05 eV in the final-state part alone), 0.09 eV for Cl (3%; 7 molecules; 0.03 eV in the final-state part alone), 0.04 eV for Hf (2%; 3 molecules; 0.25 eV in the final-state part alone) and 0.03 eV for O (2%; 8 molecules; 0.05 eV in the final-state part alone). In tests on a few insulators and semiconductors, a line moved by 0.03 eV on average and 0.16 at most with the holes twice as far apart, at the same coverage (21 holes, in PBEsol); by 0.03 eV on average and 0.10 at most with a thicker slab (9 holes, in PBEsol); by 0.01 eV on average and 0.08 at most with a finer k-mesh (15 holes, in PBEsol); by 0.03 eV on average and 0.13 at most with a cutoff of 600 eV and exact projectors (9 holes, in r²SCAN). Between our thin slabs of one compound, the distance of the substrate's own lines from each other varies by up to about 0.4 eV (0.7 in SrTiO₃). No shift of a surface species from a free molecule was checked against measurements, and such a one also has the error of the face's vacuum level. The lines are for this coverage, and include the field of the species in the other cells. In three PBEsol tests outside metals, a quarter of the coverage moved a line by 0.14 to 0.37 eV, or 14 to 27% of the species' change to the vacuum level. A line also depends on its structure: bonds 0.02 Å shorter moved one molecule's Hf 4f by 0.22 eV.", "substrate": {"about": "Its own lines are of a hole on one atom near the clean slab's middle, which is only 5 Å under its outermost atoms, moved by their initial-state shifts to the mean of that element's atoms there.", "binding_energy_eV": {"Hf 4f7/2": {"r²SCAN": 21.33, "HSE06": 21.31, "PBEsol": 20.97}, "O 1s": {"r²SCAN": 535.2, "HSE06": 535.2, "PBEsol": 535.35}}, "standard_deviation_of_those_atoms'_levels_in_r²SCAN_eV": {"Hf": 0.05, "O": 0.21}, "electronic_permittivity_in_the_slab's_middle_in_r²SCAN": 4.4, "change_of_the_vacuum_level_from_the_clean_face's_in_r²SCAN_eV": 0.89}, "lines": [{"line": "Zr 3d5/2", "atom": "Zr1", "which_is": "Zr in Cl3Zr, bonded to 3 Cl, and to 3 O of the surface", "atoms_like_it_with_itself": 1, "bond_lengths_ang": {"Cl": [2.36, 2.47, 2.57], "surface O": [2.01, 2.16, 2.24]}, "height_over_the_clean_face's_outermost_heavy_atom_ang": 0.4, "binding_energy_eV": {"r²SCAN": 187.19, "HSE06": 187.23, "PBEsol": 186.79}, "shifts": [{"from": "free ZrCl4's Zr bonded to 4 Cl", "eV": {"r²SCAN": -2.16, "HSE06": -2.12, "PBEsol": -2.17}, "initial-state_part_in_r²SCAN_eV": -0.94, "final-state_part_in_r²SCAN_eV": -1.22}], "in_r²SCAN": {"bader_charge_without_and_with_the_hole_e": [2.5, 2.47], "species'_gain_of_bader_electrons_with_the_hole": 0.51, "correction_for_the_hole's_images_already_included_eV": 2.57}}, {"line": "Cl 2p3/2", "atom": "Cl2", "which_is": "Cl, bonded to Hf of the surface", "atoms_like_it_with_itself": 1, "bond_lengths_ang": {"surface Hf": [2.45]}, "hydrogen_bonds": ["accepted from O, 2.59 Å from the H"], "height_over_the_clean_face's_outermost_heavy_atom_ang": 0.8, "binding_energy_eV": {"r²SCAN": 202.59, "HSE06": 202.57, "PBEsol": 202.68}, "shifts": [{"from": "free ZrCl4's Cl bonded to Zr", "eV": {"r²SCAN": -3.41, "HSE06": -3.46, "PBEsol": -3.33}, "initial-state_part_in_r²SCAN_eV": -2.24, "final-state_part_in_r²SCAN_eV": -1.17}], "in_r²SCAN": {"bader_charge_without_and_with_the_hole_e": [-0.68, 0.05], "species'_gain_of_bader_electrons_with_the_hole": 0.24, "correction_for_the_hole's_images_already_included_eV": 2.55}}, {"line": "Cl 2p3/2", "atom": "Cl3", "which_is": "Cl in Cl3Zr, bonded to Zr, and to Hf of the surface", "atoms_like_it_with_itself": 2, "bond_lengths_ang": {"Zr": [2.47], "surface Hf": [2.79]}, "height_over_the_clean_face's_outermost_heavy_atom_ang": 0.9, "binding_energy_eV": {"r²SCAN": 203.77, "HSE06": 203.81, "PBEsol": 203.79}, "shifts": [{"from": "free ZrCl4's Cl bonded to Zr", "eV": {"r²SCAN": -2.23, "HSE06": -2.22, "PBEsol": -2.22}, "initial-state_part_in_r²SCAN_eV": -1.03, "final-state_part_in_r²SCAN_eV": -1.2}], "in_r²SCAN": {"bader_charge_without_and_with_the_hole_e": [-0.67, 0.04], "species'_gain_of_bader_electrons_with_the_hole": 0.23, "range_of_the_like_atoms'_initial-state_shifts_from_this_one_eV": [0.0, 0.19], "correction_for_the_hole's_images_already_included_eV": 2.6}}, {"line": "Cl 2p3/2", "atom": "Cl4", "which_is": "Cl in Cl3Zr, bonded to Zr", "atoms_like_it_with_itself": 1, "bond_lengths_ang": {"Zr": [2.36]}, "height_over_the_clean_face's_outermost_heavy_atom_ang": 2.4, "binding_energy_eV": {"r²SCAN": 203.32, "HSE06": 203.34, "PBEsol": 203.37}, "shifts": [{"from": "free ZrCl4's Cl bonded to Zr", "eV": {"r²SCAN": -2.68, "HSE06": -2.69, "PBEsol": -2.64}, "initial-state_part_in_r²SCAN_eV": -1.54, "final-state_part_in_r²SCAN_eV": -1.14}], "in_r²SCAN": {"bader_charge_without_and_with_the_hole_e": [-0.62, 0.09], "species'_gain_of_bader_electrons_with_the_hole": 0.27, "correction_for_the_hole's_images_already_included_eV": 2.77}}, {"line": "Hf 4f7/2", "atom": "Hf5", "which_is": "surface Hf bonded to 6 O, and to Cl of the species", "atoms_like_it_with_itself": 3, "bond_lengths_ang": {"O": [2.01, 2.06, 2.08, 2.16, 2.18, 2.29], "species Cl": [2.79]}, "height_over_the_clean_face's_outermost_heavy_atom_ang": -1.8, "binding_energy_eV": {"r²SCAN": 21.42, "HSE06": 21.41, "PBEsol": 21.05}, "shifts": [{"from": "the substrate's own line", "eV": {"r²SCAN": 0.09, "HSE06": 0.1, "PBEsol": 0.08}, "initial-state_part_in_r²SCAN_eV": 0.08, "final-state_part_in_r²SCAN_eV": 0.01}], "in_r²SCAN": {"bader_charge_without_and_with_the_hole_e": [2.6, 2.73], "range_of_the_like_atoms'_initial-state_shifts_from_this_one_eV": [-0.05, 0.1], "correction_for_the_hole's_images_already_included_eV": 2.35}}, {"line": "O 1s", "atom": "O6", "which_is": "surface O bonded to 3 Hf, and to Zr of the species", "atoms_like_it_with_itself": 1, "bond_lengths_ang": {"Hf": [2.16, 2.25, 2.43], "species Zr": [2.24]}, "height_over_the_clean_face's_outermost_heavy_atom_ang": -1.2, "binding_energy_eV": {"r²SCAN": 534.97, "HSE06": 535.0, "PBEsol": 535.12}, "shifts": [{"from": "the substrate's own line", "eV": {"r²SCAN": -0.23, "HSE06": -0.2, "PBEsol": -0.23}, "initial-state_part_in_r²SCAN_eV": -0.12, "final-state_part_in_r²SCAN_eV": -0.11}], "in_r²SCAN": {"bader_charge_without_and_with_the_hole_e": [-1.36, -0.84], "correction_for_the_hole's_images_already_included_eV": 2.43}}, {"line": "O 1s", "atom": "O7", "which_is": "surface O bonded to 3 Hf, and to Zr of the species", "atoms_like_it_with_itself": 1, "bond_lengths_ang": {"Hf": [2.24, 2.26, 2.29], "species Zr": [2.16]}, "height_over_the_clean_face's_outermost_heavy_atom_ang": -1.3, "binding_energy_eV": {"r²SCAN": 535.64, "HSE06": 535.66, "PBEsol": 535.74}, "shifts": [{"from": "the substrate's own line", "eV": {"r²SCAN": 0.43, "HSE06": 0.46, "PBEsol": 0.39}, "initial-state_part_in_r²SCAN_eV": 0.48, "final-state_part_in_r²SCAN_eV": -0.05}], "in_r²SCAN": {"bader_charge_without_and_with_the_hole_e": [-1.36, -0.84], "correction_for_the_hole's_images_already_included_eV": 2.42}}, {"line": "O 1s", "atom": "O8", "which_is": "surface O bonded to 2 H and Hf", "atoms_like_it_with_itself": 1, "bond_lengths_ang": {"H": [0.96, 1.0], "Hf": [2.25]}, "hydrogen_bonds": ["donated to O, 1.67 Å from the H"], "height_over_the_clean_face's_outermost_heavy_atom_ang": 0.1, "binding_energy_eV": {"r²SCAN": 538.75, "HSE06": 538.76, "PBEsol": 538.65}, "shifts": [{"from": "the substrate's own line", "eV": {"r²SCAN": 3.55, "HSE06": 3.57, "PBEsol": 3.3}, "initial-state_part_in_r²SCAN_eV": 1.7, "final-state_part_in_r²SCAN_eV": 1.85}], "in_r²SCAN": {"bader_charge_without_and_with_the_hole_e": [-1.34, null], "correction_for_the_hole's_images_already_included_eV": 2.5}}, {"line": "O 1s", "atom": "O9", "which_is": "surface O bonded to 2 Hf, and to Zr of the species", "atoms_like_it_with_itself": 1, "bond_lengths_ang": {"Hf": [2.11, 2.22], "species Zr": [2.01]}, "hydrogen_bonds": ["accepted from O, 1.67 Å from the H"], "height_over_the_clean_face's_outermost_heavy_atom_ang": -0.7, "binding_energy_eV": {"r²SCAN": 535.52, "HSE06": 535.53, "PBEsol": 535.65}, "shifts": [{"from": "the substrate's own line", "eV": {"r²SCAN": 0.31, "HSE06": 0.34, "PBEsol": 0.3}, "initial-state_part_in_r²SCAN_eV": 0.25, "final-state_part_in_r²SCAN_eV": 0.06}], "in_r²SCAN": {"bader_charge_without_and_with_the_hole_e": [-1.3, -0.8], "correction_for_the_hole's_images_already_included_eV": 2.45}}], "agreement_of_the_functionals": {"shifts_whose_sign_they_agree_on": 8, "shifts_whose_sign_they_disagree_on": 0, "other_shifts_within_0.1_eV_of_zero_in_one_or_more": 1, "their_mean_span": "0.07 eV, or 4% of the shifts' mean size"}, "clean_face's_top_atoms'_binding_energies_in_r²SCAN_eV": ["O bonded to H and Hf, 0.0 Å deep: 535.96", "Hf bonded to 7 O, 1.9 Å deep: 21.28", "Hf bonded to 7 O, 2.2 Å deep: 21.59", "O bonded to H and 2 Hf, 0.6 Å deep: 536.22", "O bonded to 3 Hf, 1.3 Å deep: 534.75", "O bonded to 3 Hf, 1.2 Å deep: 535.15", "Hf bonded to 6 O, 1.9 Å deep: 21.52", "O bonded to 4 Hf, 2.8 Å deep: 535.51", "O bonded to 3 Hf, 2.0 Å deep: 534.75", "O bonded to 3 Hf, 1.7 Å deep: 535.11", "O bonded to 3 Hf, 3.2 Å deep: 535.19"], "structure": {"about": "In Å, with z along the outward normal. The atoms with lines are numbered, and the rest of the species and the slab's nearest atoms follow.", "cell_ang": [[11.87, 0.0, 0.0], [-4.945, 11.033, 0.0], [0.0, 0.0, 24.0]], "atoms": ["Zr1 0.00 0.00 0.00", "Cl2 3.84 -1.54 0.40", "Cl3 -1.34 -1.99 0.57", "Cl4 1.15 0.12 2.06", "Hf5 -1.40 -1.84 -2.22", "O6 -1.57 0.21 -1.59", "O7 0.71 -1.13 -1.70", "O8 2.16 3.64 -0.32", "O9 0.95 1.42 -1.05", "Cl -1.39 2.08 0.59", "H 2.98 3.49 0.16", "H 1.67 2.78 -0.37", "O -1.26 -1.92 -4.22", "O -2.62 -3.39 -1.63", "O -0.22 -3.54 -2.36", "Hf 1.95 0.48 -2.66", "O -3.36 -1.25 -2.97", "Hf -0.84 2.30 -2.01", "Hf 2.44 4.37 -2.43", "Hf 1.80 -3.04 -2.23", "Hf -3.88 0.65 -2.22", "Hf 4.73 -1.42 -1.88", "O 0.15 1.26 -3.50", "H 2.24 -3.57 0.28", "O 2.90 -1.37 -3.12", "O 0.46 3.80 -2.32", "O 4.42 4.01 -1.67", "H -3.39 0.20 0.35", "O -2.61 2.20 -3.11", "O -4.07 0.13 -0.32", "O 3.72 0.55 -1.64", "O 2.86 2.43 -3.09", "O 3.86 -3.43 -1.89", "O 1.56 -3.75 -0.38"]}, "run_times": ["the ground state of a slab in VASP, in PBEsol and then r²SCAN and then HSE06, with its answer to a field (131 atoms): 3,128 s on 16 vCPUs (AMD EPYC).", "a core hole of a slab in VASP, in PBEsol and then r²SCAN and then HSE06, 9 runs (131 atoms): 1,571 to 3,062 s each on 16 vCPUs (AMD EPYC, Intel Xeon)."]}